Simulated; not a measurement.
{"formula": "Sc2ZrAu3", "space_group": "P2/m", "property": "magnetic moments under pressure", "method": {"name": "r²SCAN, from cells of slightly less and more volume with the shape and atoms relaxed, at 0 K", "program": "dft", "known_error": "In our tests of r²SCAN on three strongly magnetic metals, the net moment's fall with pressure was within 12% of the measured one in two of them, but three times too small in YFe₂, and in 29 crystals whose d ln m/d ln V was 1 or more, another meta-GGA found no magnetic order in half, and typically differed by a factor of two in the rest."}, "notes": ["The values leave out spin–orbit coupling.", "The remaining notes are on the crystal's structure and ground state.", "r²SCAN can give a metal moments that are too large, or that the real one lacks, and can choose the wrong order."], "caution": "Some of these results are doubtful; see the notes after them.", "structure": {"cell": {"a": 4.931, "b": 3.307, "c": 7.431, "beta": 105.12}, "sites": [["Sc", "2m", 0.2946, 0, 0.665], ["Zr", "1a", 0, 0, 0], ["Au", "1e", 0.5, 0.5, 0], ["Au", "2n", 0.2319, 0.5, 0.3362]], "relaxed_in": "r²SCAN", "starting_structure": "a calculated one from the Alexandria database"}, "values": {"log_moment_slope_with_log_volume": null, "hydrostatic_bulk_modulus_GPa": 114}, "ground_state": {"method": "r²SCAN", "program": "dft", "energy_above_hull_meV_per_atom": 45, "magnetic_order": "ferromagnetic", "kind_of_order_is_decided_in_this_method": false}, "notes_on_the_results": {"notes": ["With 2% less and more volume (steps of 0.02 in ln V), and the shape and atoms relaxed, in the same magnetic order, the pressure changes by +2.36 and −2.18 GPa, which is a bulk modulus of 114 GPa. Each 1% of volume changes a by 0.12%, b by 0.63% and c by 0.35%, and the angles too.", "The integral of the spin density's size, which is 0.16 μB per atom, changes by −1.45% when squeezed and by −1.21% when stretched. Those make no single slope, as where the spin state changes. The squeezed side alone gives a d ln m/d ln V of 0.72 and the stretched side −0.60, and neither counts as a result.", "The remaining notes are on the crystal's structure and ground state.", "The crystal's relaxation began in space group Cmmm with 6 atoms in the primitive cell, and didn't keep that symmetry.", "The magnetic order is undecided, since an order that lay near or below parallel spins in rougher runs has no final run on this structure."]}, "run_times": {"this_property": ["r²SCAN relaxation in a fixed cell, 9 runs (24 atoms, 200 k-points, spin-polarised): from 70 s (2 steps) to 4.6 min (3 steps) on 16 vCPUs, summing to 22 min."]}}